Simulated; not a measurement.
{"subject": "Diffusion of Mo in place of Si, with one Si vacancy, along the (114)[1-10] symmetric tilt boundary of WSi2 (C11b)", "series": ["Vacancies, alone or with a guest, diffusing along the (114)[1-10] symmetric tilt boundary of WSi2 (C11b), in which the moving element changes", "Diffusion of Mo in place of Si, with one Si vacancy, along grain boundaries of WSi2 (C11b), in which the boundary changes"], "method": "Plane-wave PAW r²SCAN, at a cutoff of 450 eV, with no spin–orbit coupling, zero-point energy, tunnelling or entropy. The periodic cell has 144 sites and one defect, 9.1 Å from its images. Its size is fixed, as are the atoms at its second boundary, 12.0 Å away. The perfect crystal's cell has 81 sites, and meshes that are about as dense. The perfect crystal's lowest form was also relaxed in r²SCAN in a cell of 432 sites. That changes its lowest energy by -0.22 eV in r²SCAN, -0.19 eV in PBEsol and -0.19 eV in RPBE, and the segregation energies count from there. The perfect crystal's barriers are still the smaller cell's. A learned potential proposed the defect's forms and the hops between them, some of several atoms at once, within about 4.5 Å of the boundary. An optimiser of ours then relaxed on r²SCAN's forces the forms that might be lowest, and the forms and saddles of the lowest routes, aiming at 0.03 eV/Å, on 4 k-points and with a Gaussian smearing of 0.25 eV. Those runs had no spin. It passed by those of the host's hops that the potential, corrected by the case's DFT results, put about 0.3 eV or more under their route's top. Hops in which atoms pass from site to site in a ring round the cell, or that take an antisite about half its width from the rest of the defect, were left out. Each relaxed hop was traced from end to end, in steps that move no atom by more than about 1 Å, so a short one may have no points but its ends and its top. No frequencies were calculated. Each energy is a single point on 29 k-points, with a search for lower electronic states, extrapolated from a smearing of 0.15 eV. There the program solves a few k-points and interpolates to the rest, and the search's trials take a coarser mesh. The other methods are such single points on r²SCAN's deciding structures, on 29 k-points, scaled to their own volume of WSi2: PBEsol (330 eV, lengths × 0.9988) and RPBE (330 eV, lengths × 1.011). Lengths, charges and moments are r²SCAN's. A route is a chain of hops that carries Mo on without end, at least partly along the named direction, and its migration barrier is its highest point over that defect's lowest form. A guest and its vacancy or extra atom travel together, within about half the cell's width, so routes on which they part are left out. Of the host's atoms only Si was sent from site to site, so forms and routes with antisites weren't sought, though any that turned up count. They could raise or lower the barrier. Each migration barrier counts from the lowest state in its own cell, so where the boundary binds the mover it can have a higher one than the crystal and still carry more.", "known_errors": "In random cases without a gap, a second search, twice as hard and on another potential, changed the easiest direction's value by 0.03 eV on average (2% of the mean value), and by over 0.1 eV in 4 of 32, and the other direction's by 0.02 eV on average (1% of the mean value), and by over 0.1 eV in 3 of 32. In tests, mostly of metals' grain boundaries, a new search in a cell of about twice the area changed the easiest direction's value by 0.15 eV on average (8% of the mean value), and by over 0.1 eV in 7 of 12, and the other direction's by 0.13 eV on average (6% of the mean value), and by over 0.1 eV in 3 of 11. One ordered boundary or interface at 0 K isn't a real one, which is more disordered and has many routes. In MoSi2 and WSi2 a defect's energy can converge slowly with the cell's size. So a weak binding's sign may differ at a lower coverage. ", "lab_check": "Too few measurements could be compared to pass or fail our migration barriers in conducting compounds. The mean error of r²SCAN was 1.56 eV for 3 loosely measured activation energies of guests in films of TiN (205% of their size, with all of ours too high). Such measurements disagree widely, and a film may have open gaps between its grains.", "clean_boundary": {"method": "r²SCAN", "crystal": "C11b", "disorientation_deg": 81.48, "energy_J_m2": 2.038, "excess_volume_A": 0.17, "work_of_separation_J_m2": 3.56, "roomiest_hole_radius_A": 2.04, "roomiest_hole_radius_in_the_bulk_A": 1.74, "repeat_in_coincidence_cells": 1, "found_by": "A search of 1,028 trials on interatomic potentials, ranked by the learned PET-MAD, varied the grains' slide, the boundary's number of atoms and its repeat, at the crystal's composition. r²SCAN relaxed the lowest candidates, and this is the lowest of those that ended soundly, or the simplest that ties with it. Another form lies within 3% of its energy."}, "at_the_boundary": [{"defect": "Mo in place of Si, with one Si vacancy", "searched": {"PET-MAD": {"starts": 292, "forms": 292, "paths": 482}, "r²SCAN": {"forms": 39, "paths": 20, "further_tops_looked_at": 37}}, "forms": [{"form": "A", "Mo": {"height_A": 0.44, "neighbours_A": {"Si": [2.49, 2.52, 2.53, 2.57, 2.61], "W": [2.68, 2.68]}, "next_atom_beyond_those_A": 2.99, "Voronoi_volume_A3": 15.7, "from_the_nearest_Si_site_A": 0.61, "Bader_charge_e": 0.29}, "emptiest_Si_site_before_it_was_emptied": {"height_A": 0.21, "neighbours_A": {"Si": [2.33, 2.33, 2.53, 2.56, 2.79, 3.0], "W": [2.45, 2.55, 2.67, 2.94]}, "next_atom_beyond_those_A": 3.39, "Voronoi_volume_A3": 13.5}, "nearest_atom_to_that_site_now_A": 1.62, "Mo_to_that_A": 4.01, "host_atoms_well_off_their_sites": 1, "over_the_lowest_form_eV": {"r²SCAN": 0.0}}, {"form": "B", "Mo": {"height_A": 0.5, "neighbours_A": {"Si": [2.44, 2.49, 2.5, 2.53, 2.59], "W": [2.64, 2.67, 2.9]}, "next_atom_beyond_those_A": 3.11, "Voronoi_volume_A3": 15.3, "from_the_nearest_Si_site_A": 0.51, "Bader_charge_e": 0.21}, "emptiest_Si_site_before_it_was_emptied": {"height_A": 0.21, "neighbours_A": {"Si": [2.33, 2.33, 2.53, 2.56, 2.79, 3.0], "W": [2.45, 2.55, 2.67, 2.94]}, "next_atom_beyond_those_A": 3.39, "Voronoi_volume_A3": 13.5}, "nearest_atom_to_that_site_now_A": 1.54, "Mo_to_that_A": 4.14, "host_atoms_well_off_their_sites": 2, "over_the_lowest_form_eV": {"r²SCAN": 0.11}}, {"form": "C", "Mo": {"height_A": 0.48, "neighbours_A": {"Si": [2.29, 2.46, 2.47, 2.51, 2.54], "W": [2.63, 2.64, 2.72]}, "next_atom_beyond_those_A": 3.14, "Voronoi_volume_A3": 13.8, "from_the_nearest_Si_site_A": 0.33, "Bader_charge_e": -0.03}, "emptiest_Si_site_before_it_was_emptied": {"height_A": 0.21, "neighbours_A": {"Si": [2.33, 2.33, 2.53, 2.56, 2.79, 3.0], "W": [2.45, 2.55, 2.67, 2.94]}, "next_atom_beyond_those_A": 3.39, "Voronoi_volume_A3": 13.5}, "nearest_atom_to_that_site_now_A": 1.57, "Mo_to_that_A": 4.72, "host_atoms_well_off_their_sites": 2, "over_the_lowest_form_eV": {"r²SCAN": 0.34}}, {"form": "D", "Mo": {"height_A": 0.59, "neighbours_A": {"Si": [2.3, 2.43, 2.44, 2.46, 2.53], "W": [2.61, 2.67, 2.69]}, "next_atom_beyond_those_A": 3.19, "Voronoi_volume_A3": 13.7, "from_the_nearest_Si_site_A": 1.58, "Bader_charge_e": -0.09}, "emptiest_Si_site_before_it_was_emptied": {"height_A": 0.21, "neighbours_A": {"Si": [2.33, 2.33, 2.53, 2.56, 2.79, 3.0], "W": [2.45, 2.55, 2.67, 2.94]}, "next_atom_beyond_those_A": 3.39, "Voronoi_volume_A3": 13.5}, "nearest_atom_to_that_site_now_A": 1.82, "Mo_to_that_A": 1.82, "host_atoms_well_off_their_sites": 2, "over_the_lowest_form_eV": {"r²SCAN": 0.82}}, {"form": "E", "Mo": {"height_A": 1.74, "neighbours_A": {"W": [2.51, 2.64, 2.72, 2.74, 2.78], "Si": [2.59, 2.64, 2.66, 2.83, 2.86, 3.08, 3.19]}, "next_atom_beyond_those_A": 3.41, "Voronoi_volume_A3": 14.8, "from_the_nearest_Si_site_A": 0.17, "Bader_charge_e": 0.36}, "emptiest_Si_site_before_it_was_emptied": {"height_A": 0.21, "neighbours_A": {"Si": [2.33, 2.33, 2.53, 2.56, 2.79, 3.0], "W": [2.45, 2.55, 2.67, 2.94]}, "next_atom_beyond_those_A": 3.39, "Voronoi_volume_A3": 13.5}, "nearest_atom_to_that_site_now_A": 2.02, "Mo_to_that_A": 3.3, "over_the_lowest_form_eV": {"r²SCAN": 2.44}}, {"form": "F", "Mo": {"height_A": 0.26, "neighbours_A": {"Si": [2.29, 2.5, 2.51, 2.57, 2.61], "W": [2.59, 2.73, 2.8, 2.91]}, "next_atom_beyond_those_A": 3.26, "Voronoi_volume_A3": 14.5, "from_the_nearest_Si_site_A": 0.34, "Bader_charge_e": 0.09}, "emptiest_Si_site_before_it_was_emptied": {"height_A": 1.88, "neighbours_A": {"W": [2.49, 2.59, 2.6, 2.73, 2.76], "Si": [2.66, 2.69, 2.7, 2.71, 2.79]}, "next_atom_beyond_those_A": 3.21, "Voronoi_volume_A3": 14.5}, "nearest_atom_to_that_site_now_A": 2.29, "Mo_to_that_A": 3.34, "over_the_lowest_form_eV": {"r²SCAN": 2.78}}], "main_hops": [{"hop": 1, "between_forms": ["D", "C"], "atoms_that_move_A": [["Mo", 1.95], ["Si", 1.22], ["Si", 1.02]], "Mo_at_the_top": {"height_A": 0.55, "neighbours_A": {"Si": [2.34, 2.35, 2.57, 2.69, 2.69, 2.78, 2.87, 3.01], "W": [2.48, 2.88, 2.96]}, "next_atom_beyond_those_A": 3.7, "Voronoi_volume_A3": 13.9, "Bader_charge_e": 0.01}, "top_over_its_two_ends_eV": {"r²SCAN": [1.41, 1.89]}, "top_over_the_lowest_form_eV": {"r²SCAN": 2.23}}, {"hop": 2, "between_forms": ["one that isn't listed", "one that isn't listed"], "atoms_that_move_A": [["Si", 2.25]], "Si_at_the_top": {"height_A": 2.2, "neighbours_A": {"W": [2.39, 2.43, 2.44, 2.45], "Si": [2.48, 2.81]}, "next_atom_beyond_those_A": 3.19, "Voronoi_volume_A3": 16.1, "Bader_charge_e": -0.06}, "top_over_the_lowest_form_eV": {"r²SCAN": 4.25}}, {"hop": 3, "between_forms": ["F", "E"], "atoms_that_move_A": [["Mo", 3.26]], "Mo_at_the_top": {"height_A": 0.6, "neighbours_A": {"Si": [2.34, 2.68, 2.91], "W": [2.38, 2.54, 2.7]}, "next_atom_beyond_those_A": 3.0, "Voronoi_volume_A3": 17.0, "Bader_charge_e": 0.28}, "top_over_its_two_ends_eV": {"r²SCAN": [1.5, 1.84]}, "top_over_the_lowest_form_eV": {"r²SCAN": 4.28}}], "lowest_route_along_[1-10]": {"hops_in_a_repeat": 16, "repeat_A": {"[1-10]": 4.54, "[22-1]": 0.0}, "highest_hop": 1, "migration_barrier_eV": {"r²SCAN": 2.23, "PBEsol": 2.1, "RPBE": 2.05}}, "lowest_route_along_[22-1]": {"hops_in_a_repeat": 14, "repeat_A": {"[1-10]": 2.27, "[22-1]": 5.99}, "highest_hop": 3, "migration_barrier_eV": {"r²SCAN": 4.28, "PBEsol": 4.22, "RPBE": 3.97}}}], "structures": {"of": "Mo in place of Si, with one Si vacancy, at the boundary, relaxed in r²SCAN", "cell_A": [[6.8128, -5.9878, 0.0], [6.8128, 5.9878, 0.0], [0.0, 0.0, 24.0096]], "boundary_at_z_A": 12.0, "symbols": "W W W W W W Si Si Si Si Si Si Si Si Si Si Si Si Si Si Si Si Si Si W W W W W W W W W W W W W W W W W W W W W W W W W W W W W W W W W W W W W W W W W W Si Si Si Si Si Si Si Si Si Si Si Si Si Si Si Si Si Si Si Si Si Si Si Si Si Si Si Si Si Si Si Si Si Si Si Si Si Si Si Si Si Si Si Si Si Si Si Si Si Si Si Si Si Si Si Si Si Si Si Si Si Si Si Si Si Si Si Si Si Si Si Si Si Si Si Si Mo", "lowest_form_A": [[0.14, 4.98, 0.59], [4.12, 0.9, 22.95], [4.68, 4.98, 0.59], [8.66, 0.9, 22.95], [9.22, 4.98, 0.59], [13.2, 0.9, 22.95], [0.85, 2.56, 0.21], [2.73, 1.5, 1.09], [2.54, 4.21, 1.71], [1.9, 0.11, 22.13], [-0.33, 3.46, 22.42], [2.28, 4.47, 23.36], [5.39, 2.56, 0.21], [7.27, 1.5, 1.09], [7.08, 4.21, 1.71], [6.44, 0.11, 22.13], [4.22, 3.46, 22.42], [6.82, 4.47, 23.36], [9.93, 2.56, 0.21], [11.82, 1.5, 1.09], [11.62, 4.21, 1.71], [10.98, 0.11, 22.13], [8.76, 3.46, 22.42], [11.36, 4.47, 23.36], [0.37, 0.75, 2.12], [2.57, 2.47, 3.58], [0.3, 4.19, 5.07], [-1.99, 5.92, 6.54], [2.54, 1.65, 8.06], [0.2, 3.35, 9.5], [-1.94, 5.11, 10.98], [2.25, 0.92, 12.55], [2.06, 5.29, 14.13], [-0.26, 3.5, 15.52], [1.99, 1.79, 17.04], [4.24, 0.07, 18.53], [-0.32, 4.35, 20.02], [1.98, 2.64, 21.49], [4.91, 0.75, 2.12], [7.11, 2.47, 3.57], [4.84, 4.19, 5.07], [2.55, 5.91, 6.55], [7.08, 1.64, 8.02], [4.78, 3.36, 9.51], [2.52, 5.16, 11.04], [6.72, 0.91, 12.55], [6.52, 5.2, 14.11], [4.29, 3.5, 15.58], [6.52, 1.78, 17.06], [8.78, 0.07, 18.53], [4.22, 4.35, 20.03], [6.52, 2.64, 21.5], [9.46, 0.75, 2.12], [11.65, 2.47, 3.58], [9.38, 4.19, 5.06], [7.09, 5.92, 6.54], [11.63, 1.63, 8.05], [9.31, 3.35, 9.43], [7.22, 5.08, 10.98], [11.2, 0.97, 12.64], [11.02, 5.23, 14.12], [8.81, 3.51, 15.57], [11.08, 1.79, 17.08], [13.33, 0.07, 18.53], [8.77, 4.35, 20.03], [11.06, 2.64, 21.5], [0.28, 3.31, 2.6], [0.32, 5.89, 3.08], [2.58, 5.05, 4.11], [0.29, 1.62, 4.56], [2.56, 0.78, 5.58], [2.56, 3.34, 6.06], [0.27, 2.49, 7.07], [0.27, 5.07, 7.55], [2.52, 4.22, 8.57], [0.28, 0.78, 8.99], [0.25, 5.87, 10.12], [2.46, 2.63, 10.59], [-0.07, 1.52, 11.33], [-1.59, 3.43, 12.75], [-0.18, 1.66, 13.72], [2.1, 2.69, 14.52], [2.0, 0.07, 15.05], [-0.27, 0.92, 16.1], [2.0, 4.36, 16.54], [-0.29, 5.21, 17.54], [-0.28, 2.65, 18.01], [1.96, 3.48, 19.05], [1.97, 0.92, 19.53], [-0.31, 1.76, 20.51], [1.93, 5.22, 20.98], [4.82, 3.31, 2.6], [4.86, 5.9, 3.08], [7.12, 5.06, 4.11], [4.84, 1.62, 4.56], [7.1, 0.77, 5.57], [7.1, 3.34, 6.05], [4.82, 2.51, 7.08], [4.81, 5.08, 7.56], [7.06, 4.24, 8.53], [4.82, 0.78, 8.99], [4.81, 5.87, 10.15], [7.1, 2.5, 10.41], [4.53, 1.58, 11.36], [6.07, 3.35, 12.31], [4.15, 4.44, 13.06], [4.37, 1.72, 13.72], [6.6, 2.62, 14.61], [6.55, 0.03, 14.99], [4.27, 0.91, 16.1], [6.54, 4.36, 16.55], [4.25, 5.21, 17.57], [4.25, 2.64, 18.04], [6.51, 3.48, 19.06], [6.51, 0.91, 19.54], [4.24, 1.76, 20.52], [6.47, 5.22, 20.98], [9.36, 3.31, 2.6], [9.4, 5.9, 3.08], [11.66, 5.06, 4.11], [9.38, 1.62, 4.56], [11.64, 0.77, 5.58], [11.64, 3.34, 6.06], [9.36, 2.5, 7.06], [9.36, 5.08, 7.53], [11.61, 4.22, 8.54], [9.35, 0.77, 9.0], [9.39, 5.88, 10.07], [11.43, 2.58, 10.53], [9.15, 1.68, 11.36], [8.82, 4.42, 13.0], [8.89, 1.81, 13.66], [11.03, 2.62, 14.68], [11.12, 0.07, 15.09], [8.79, 0.93, 16.1], [11.09, 4.36, 16.54], [8.8, 5.22, 17.56], [8.79, 2.65, 18.04], [11.05, 3.49, 19.06], [11.05, 0.91, 19.55], [8.78, 1.76, 20.52], [11.01, 5.22, 20.98], [0.88, 3.58, 12.44]], "top_of_the_easiest_route_A": [[0.14, 4.98, 0.59], [4.12, 0.9, 22.95], [4.68, 4.98, 0.59], [8.66, 0.9, 22.95], [9.22, 4.98, 0.59], [13.2, 0.9, 22.95], [0.85, 2.56, 0.21], [2.73, 1.5, 1.09], [2.54, 4.21, 1.71], [1.9, 0.11, 22.13], [-0.33, 3.46, 22.42], [2.28, 4.47, 23.36], [5.39, 2.56, 0.21], [7.27, 1.5, 1.09], [7.08, 4.21, 1.71], [6.44, 0.11, 22.13], [4.22, 3.46, 22.42], [6.82, 4.47, 23.36], [9.93, 2.56, 0.21], [11.82, 1.5, 1.09], [11.62, 4.21, 1.71], [10.98, 0.11, 22.13], [8.76, 3.46, 22.42], [11.36, 4.47, 23.36], [0.37, 0.75, 2.1], [2.56, 2.47, 3.56], [0.29, 4.2, 5.05], [-2.01, 5.92, 6.53], [2.52, 1.63, 7.99], [0.21, 3.37, 9.44], [-1.99, 5.14, 11.02], [2.27, 0.26, 12.54], [2.01, 5.22, 14.16], [-0.27, 3.5, 15.62], [2.0, 1.76, 17.1], [4.25, 0.06, 18.55], [-0.31, 4.34, 20.04], [1.98, 2.63, 21.51], [4.91, 0.75, 2.1], [7.1, 2.47, 3.57], [4.83, 4.2, 5.04], [2.54, 5.93, 6.51], [7.06, 1.65, 8.03], [4.77, 3.36, 9.38], [2.57, 5.11, 10.94], [6.77, 1.01, 12.6], [6.53, 5.23, 14.11], [4.3, 3.49, 15.59], [6.54, 1.78, 17.08], [8.8, 0.06, 18.55], [4.23, 4.34, 20.04], [6.52, 2.64, 21.5], [9.45, 0.75, 2.1], [11.65, 2.48, 3.57], [9.37, 4.19, 5.05], [7.08, 5.93, 6.52], [11.6, 1.66, 8.02], [9.29, 3.36, 9.47], [6.96, 5.16, 10.94], [11.3, 0.99, 12.55], [11.18, 5.22, 14.14], [8.85, 3.45, 15.64], [11.09, 1.77, 17.07], [13.34, 0.06, 18.55], [8.77, 4.34, 20.04], [11.07, 2.63, 21.5], [0.27, 3.31, 2.59], [0.31, 5.9, 3.07], [2.56, 5.06, 4.09], [0.28, 1.62, 4.54], [2.55, 0.76, 5.54], [2.54, 3.35, 6.02], [0.26, 2.52, 7.04], [0.24, 5.08, 7.53], [2.51, 4.28, 8.48], [0.22, 0.8, 8.97], [0.27, 5.9, 10.09], [2.51, 2.62, 10.22], [0.17, 1.65, 11.38], [-0.11, 4.47, 12.89], [-0.13, 1.79, 13.69], [1.97, 2.69, 14.87], [2.05, -0.04, 15.07], [-0.26, 0.91, 16.1], [2.0, 4.38, 16.6], [-0.29, 5.21, 17.58], [-0.29, 2.64, 18.06], [1.97, 3.47, 19.08], [1.97, 0.89, 19.57], [-0.3, 1.75, 20.53], [1.93, 5.21, 20.99], [4.81, 3.31, 2.59], [4.86, 5.9, 3.07], [7.11, 5.06, 4.09], [4.83, 1.62, 4.54], [7.08, 0.78, 5.57], [7.09, 3.35, 6.04], [4.81, 2.5, 7.02], [4.8, 5.09, 7.5], [7.05, 4.22, 8.51], [4.8, 0.79, 8.98], [4.74, 5.91, 10.02], [6.91, 2.62, 10.54], [4.61, 1.69, 11.36], [4.31, 4.52, 12.95], [2.17, 7.66, 13.77], [4.38, 1.7, 13.69], [6.54, 2.66, 14.61], [6.58, 0.05, 15.09], [4.29, 0.91, 16.11], [6.55, 4.35, 16.55], [4.28, 5.2, 17.57], [4.26, 2.64, 18.05], [6.52, 3.48, 19.07], [6.51, 0.91, 19.55], [4.24, 1.76, 20.53], [6.47, 5.21, 20.98], [9.35, 3.31, 2.59], [9.4, 5.89, 3.07], [11.65, 5.06, 4.1], [9.37, 1.62, 4.54], [11.63, 0.78, 5.56], [11.62, 3.35, 6.04], [9.34, 2.51, 7.06], [9.34, 5.07, 7.52], [11.59, 4.23, 8.55], [9.33, 0.79, 8.97], [9.28, 5.85, 10.02], [11.61, 2.58, 10.5], [9.1, 1.55, 11.3], [10.29, 3.54, 12.38], [7.79, 3.57, 12.7], [11.18, 2.68, 14.58], [11.1, 0.06, 15.07], [8.82, 0.9, 16.13], [11.08, 4.34, 16.58], [8.8, 5.19, 17.58], [8.8, 2.64, 18.04], [11.06, 3.48, 19.07], [11.06, 0.91, 19.55], [8.78, 1.75, 20.53], [11.02, 5.21, 20.99], [2.33, 2.74, 12.56]]}, "run_times": ["search for forms and paths on the learned potential PET-MAD (143 atoms): 3,694 s on 16 vCPUs (AMD EPYC).", "r²SCAN relaxations of forms, paths and saddles in the DFT code, 15 runs (143 atoms): 12 to 162 s each on one H100.", "force constants on the learned potential PET-MAD, from which DFT's optimiser starts, 12 runs (143 atoms): 34 to 351 s each on 8 vCPUs (AMD EPYC, Intel Xeon).", "search for forms and paths on the learned potential PET-MAD, 13 runs (80 to 143 atoms): 2 to 822 s each on 8 vCPUs (AMD EPYC, Intel Xeon).", "r²SCAN single point, with a search for lower electronic states, in the DFT code, 12 runs (143 to 432 atoms): 27 to 112 s each on one H100.", "PBEsol stresses of the perfect crystal, for its lattice, in the DFT code (3 atoms): 22 s on 16 vCPUs (AMD EPYC).", "PBEsol single point, with a search for lower electronic states, in the DFT code, 6 runs (143 to 432 atoms): 17 to 31 s each on one H100.", "RPBE stresses of the perfect crystal, for its lattice, in the DFT code (3 atoms): 25 s on 16 vCPUs (AMD EPYC).", "RPBE single point, with a search for lower electronic states, in the DFT code, 7 runs (143 to 432 atoms): 17 to 31 s each on one H100.", "PBEsol single point, with a search for lower electronic states, in the DFT code (144 atoms): 18 s on one H200.", "r²SCAN relaxations of forms, paths and saddles in the DFT code, 3 runs (80 atoms): 251 to 890 s each on 8 vCPUs (AMD EPYC 9755, Intel Xeon 6975P-C).", "r²SCAN single point, with a search for lower electronic states, in the DFT code, 6 runs (80 to 81 atoms): 262 to 525 s each on 8 vCPUs (AMD EPYC, AMD EPYC 9755).", "PBEsol single point, with a search for lower electronic states, in the DFT code, 4 runs (80 to 81 atoms): 87 to 217 s each on 8 vCPUs (AMD EPYC, AMD EPYC 9755).", "RPBE single point, with a search for lower electronic states, in the DFT code, 4 runs (80 to 81 atoms): 117 to 176 s each on 8 vCPUs (AMD EPYC, AMD EPYC 9755).", "r²SCAN relaxation (80 atoms): 99 s on 8 vCPUs (AMD EPYC 9755).", "r²SCAN relaxation (431 atoms): 18 s on one H100."]}